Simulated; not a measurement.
{"formula": "K2NaCuCl5", "space_group": "Cmc2_1", "property": "electric field gradients and quadrupole couplings", "method": {"name": "r²SCAN+U+rVV10 (U = 3 eV on Cu)", "program": "dft", "known_error": "In our tests on 74 crystals, none a known magnet or with a U, 83 quadrupole couplings lay typically 10% from the measured ones, but small ones can be far off, and in four salts with nearly degenerate d orbitals Fe's Mössbauer splittings were mostly 1.6 to 3 times too large."}, "notes": ["The gradients are for atoms at rest. Vzz is the tensor's principal value of largest size. A coupling is the size of eQVzz/h, for the isotope's tabulated quadrupole moment Q (Stone, IAEA, INDC(NDS)-0833, 2021). A site's number counts its element's sites in the structure's order.", "The gradients are those of the magnetic state, whose order, uneven filling of the orbitals or slight distortion can give a site a gradient or an asymmetry that the structure's symmetry forbids. Where it makes a site's atoms differ, the largest is given. An NQR line leaves out the hyperfine field of that order, which would split it.", "The remaining notes are on the crystal's structure and ground state.", "In our tests on five chlorides and bromides, the gap in r²SCAN with a U was up to 1.5 eV too narrow.", "r²SCAN+U+rVV10 can choose the wrong magnetic order, or give one to a crystal that really has none."], "caution": "Some of these results are doubtful; see the notes after them.", "values": {"sites": {"K1": {"Vzz_1e21_V_per_m2": -2.03, "asymmetry": 0.28, "isotope": "39K", "quadrupole_coupling_size_MHz": 2.96, "highest_NQR_line_MHz": 1.5}, "K2": {"Vzz_1e21_V_per_m2": 1.19, "asymmetry": 0.02, "isotope": "39K", "quadrupole_coupling_size_MHz": 1.74, "highest_NQR_line_MHz": 0.869}, "Na": {"Vzz_1e21_V_per_m2": 0.68, "asymmetry": 0.42, "isotope": "23Na", "quadrupole_coupling_size_MHz": 1.71, "highest_NQR_line_MHz": 0.881}, "Cu": {"Vzz_1e21_V_per_m2": 22.4, "asymmetry": 0.3, "Vzz_axis": "towards a neighbouring Cl", "isotope": "63Cu", "quadrupole_coupling_size_MHz": 119, "highest_NQR_line_MHz": 60.5}, "Cl1": {"Vzz_1e21_V_per_m2": 10.1, "asymmetry": 0.87, "isotope": "35Cl", "quadrupole_coupling_size_MHz": 20.0, "highest_NQR_line_MHz": 11.2}, "Cl2": {"Vzz_1e21_V_per_m2": -2.19, "asymmetry": 0.28, "isotope": "35Cl", "quadrupole_coupling_size_MHz": 4.32, "highest_NQR_line_MHz": 2.19}, "Cl3": {"Vzz_1e21_V_per_m2": 12.4, "asymmetry": 0.07, "isotope": "35Cl", "quadrupole_coupling_size_MHz": 24.4, "highest_NQR_line_MHz": 12.2}, "Cl4": {"Vzz_1e21_V_per_m2": 13.0, "asymmetry": 0.15, "isotope": "35Cl", "quadrupole_coupling_size_MHz": 25.7, "highest_NQR_line_MHz": 12.9}, "Cl5": {"Vzz_1e21_V_per_m2": 11.1, "asymmetry": 0.22, "isotope": "35Cl", "quadrupole_coupling_size_MHz": 21.9, "highest_NQR_line_MHz": 11.0}}}, "structure": {"cell": {"a": 4.079, "b": 16.657, "c": 12.996}, "sites": [["K", "4a", 0, 0.1005, 0], ["K", "4a", 0, 0.1549, 0.3802], ["Na", "4a", 0, 0.2067, 0.6667], ["Cu", "4a", 0, 0.4791, 0.2486], ["Cl", "4a", 0, 0.0437, 0.655], ["Cl", "4a", 0, 0.2764, 0.0321], ["Cl", "4a", 0, 0.344, 0.3061], ["Cl", "4a", 0, 0.3849, 0.6945], ["Cl", "4a", 0, 0.5202, 0.4172]], "relaxed_in": "r²SCAN+U+rVV10 (U = 3 eV on Cu)", "starting_structure": "a calculated one from the Alexandria database"}, "ground_state": {"method": "r²SCAN+U+rVV10", "program": "dft", "energy_above_hull_meV_per_atom": 34, "magnetic_order": "antiferromagnetic"}, "notes_on_the_results": {"notes": ["By Löwdin's projections, Cu's d orbitals hold 9.40 electrons, and dxy + dx²−y² − (dxz + dyz)/2 − dz² is +0.55, with z along the axis of Vzz. These counts move charge from anions to cations, so they compare only between sites with like neighbours, and to about 0.03 electron. A positive imbalance makes Vzz more positive, but uneven p orbitals, which aren't counted, often outweigh it.", "Where the asymmetry is near 1, Vzz's sign and axis say little.", "The remaining notes are on the crystal's structure and ground state.", "The crystal's relaxation moved far from the starting structure.", "The electrons with a U may settle in several states, and this is the lowest that a search found in this cell."]}, "run_times": {"this_property": ["r²SCAN+U+rVV10 single point with electric field gradients (36 atoms, 72 k-points, spin-polarised): 2.5 min on 16 vCPUs (Intel Xeon).", "r²SCAN+U+rVV10 single point (36 atoms, 72 k-points, spin-polarised): 2.7 min on 16 vCPUs (Intel Xeon).", "Together these used 84 vCPU-minutes."]}}